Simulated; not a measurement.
{"formula": "In2Te3", "space_group": "R-3m", "property": "surface energy and work function", "of": {"face": "(1 0 -1 1)", "termination": "Te, with In at 1.41 Å and Te at 2.87 Å beneath it as cut"}, "method": {"name": "r²SCAN+rVV10 on a slab", "program": "dft", "known_error": "In our r²SCAN tests, work functions were 0.2 eV too low on average and up to 0.7 (37 faces of 16 crystals), and five elements' mean surface energies within 21% of measurement; compounds' are untested."}, "notes": ["The surface stress is rough: in our test on one face of a metal, it went from 0.8 to 1.9 N/m with the mesh and the thickness.", "Layers, chains or molecules can stay where the learned potential left them, with forces under the limit, so the outer atoms' moves are unsure.", "The cut isn't flat, but goes round some atoms.", "The cut breaks 9.5 In–Te (2.88 to 3.15 Å) bonds per nm², for the two new faces together.", "The slab is bare and stoichiometric. A learned potential (PET-OMat) chose its cut and starting positions, from which r²SCAN+rVV10 relaxed it, with its middle held. A reconstruction may have been missed, and no other thickness was tried.", "The values leave out spin–orbit coupling.", "The remaining notes are on the crystal's structure and ground state.", "A real form can lie above another if it is made at high pressure or temperature. DFT can also misrank two forms, as r²SCAN puts rutile above anatase, and hcp Co above bcc."], "caution": "Some of these results are doubtful; see the notes after them.", "structure": {"cell": {"a": 4.265, "c": 29.46}, "sites": [["In", "6c", 0, 0, 0.3998], ["Te", "3a", 0, 0, 0], ["Te", "6c", 0, 0, 0.2163]], "relaxed_in": "r²SCAN+rVV10", "starting_structure": "a calculated one from the Materials Project", "slab": {"atoms": 25, "thickness_A": 18.3, "surface_cell": {"a": 4.26, "b": 10.12, "gamma": 102.2}}}, "values": {"surface_energy_J_per_m2": 0.42, "work_function_eV": 5.95, "tensile_surface_stress_averaged_over_directions_N_per_m": -0.2, "outer_atoms_move_out_from_slab_middle_A": {"Te": 0.35}}, "ground_state": {"method": "r²SCAN+rVV10", "program": "dft", "energy_above_hull_meV_per_atom": 43, "magnetic_order": "none"}, "notes_on_the_results": {"notes": ["Relaxing moves Te atoms by up to 1.2 Å, so the values are of a face that has rearranged, and may no longer end as it was cut.", "Relaxed in the learned potential, the crystal itself gains a little by distorting, which may have lowered this surface energy by up to 0.03 J/m².", "Another cut of this face, which the learned potential puts about as low or lower, wasn't calculated to the end or failed a check.", "The remaining notes are on the crystal's structure and ground state.", "Another structure of this formula, one from OQMD in space group Cc, lies 43 meV per atom below the crystal."]}, "run_times": {"this_property": ["The learned potential PET-OMat, first guess at the structure, which DFT may not use (5 atoms): 9 s on 4 vCPUs (AMD EPYC).", "The learned potential PET-OMat, screening and relaxations of candidate slabs, 4 runs (at most 112 atoms): from 66 s (1 face) to 2.9 min (14 faces) on 16 vCPUs, summing to 7.7 min.", "r²SCAN+rVV10 relaxation in a fixed cell, 6 runs (cell with vacuum): from 5.2 min (25 atoms, 36 k-points, 8 steps) to 89 min (60 atoms, 12 k-points, 12 steps) on 16 vCPUs, summing to 2.6 h.", "r²SCAN+rVV10 single point, 10 runs: from 18 s (5 atoms, 1,404 k-points) to 47 min (60 atoms, 20 k-points, cell with vacuum) on 16 vCPUs, summing to 69 min.", "r²SCAN+rVV10 single point (5 atoms, 1,300 k-points): 59 s on 4 vCPUs (AMD EPYC).", "Together these used 63 vCPU-hours.", "These runs were for 6 cuts of its faces together."]}}